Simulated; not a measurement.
{"formula": "Ge", "crystal": "Ge", "space_group": "Fd-3m", "property": "how much a point defect lowers the lattice thermal conductivity", "of": {"defect": "Na on Ge's site", "site": "8a (0.125, 0.125, 0.125)", "charge": -1, "unpaired_electrons": 0, "masses_amu": {"Na": 23.0, "Ge": 72.6}, "1e20_per_cm3_as_percent_of_the_atoms": 0.23}, "method": {"programs": "VASP 6.6.1, with our own scripts for the relaxations and force constants", "steps": ["The defect's spin and starting structure were taken from a separate search of ours in VASP, among several structures. By that search's energies in r²SCAN, set against HSE06's band edges, this is its stable charge for Fermi levels from 0.01 to 0.6 eV above the valence-band top, in a gap of 0.76 eV.", "The aim was to relax it in r²SCAN in supercells of 64 and 216 sites, and in HSE06 and PBEsol in 64, in a uniform background charge, and to take its force constants from moving the nearby atoms by ±0.02 Å, for its scattering of phonons. The runs have a cutoff of 420 eV and one k-point, away from Γ, but for r²SCAN's relaxation in the small supercell, which has 4 symmetric ones."], "sites_in_the_supercells": {"small": 64, "large": 216}}, "no_result": "Relaxed in r²SCAN, in the small supercell with 4 symmetric k-points, its highest filled level lies only 0.02 eV below the lowest empty one of that spin. Its vibrations would then mix those levels, which force constants don't describe.", "structure": {"host": {"cell_in_Å": {"r²SCAN": {"a": 5.68}, "HSE06": {"a": 5.675}, "PBEsol": {"a": 5.701}}, "sites_in_r²SCAN": [["Ge", "8a", 0.125, 0.125, 0.125]], "origin_choice": 2, "starting_structure": "a measured one from the Crystallography Open Database"}}, "notes": ["VASP prints its BRMIX warning once in a charged cell's first, rough run, since that starts from neutral atoms' density. That one is harmless."], "run_times": ["r²SCAN relaxation in VASP, 2 runs (64 atoms): 207 to 1,531 s each on 32 vCPUs (AMD EPYC)."]}